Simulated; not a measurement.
{"formula": "Sr5Al4", "space_group": "C2/m", "property": "orbital make-up of the electronic states", "method": {"name": "r²SCAN, with Löwdin's projections of the states", "program": "our DFT code", "known_error": "In our tests on 61 crystals, our DFT code and VASP agreed within 0.05 eV on a centre and 1 point on a share nine times in ten, but another choice of orbitals often changes a share by 10 to 60% of itself, and typically moves a centre by 0.1 eV, or by 0.3 for an early metal's d and 0.7 for a metal's p."}, "notes": ["Our DFT code projects the states on free atoms' orbitals, made orthogonal by Löwdin's method, and our own script averages over energy, so counts and shares are approximate.", "A shell's centre is the mean energy of the middle 80% of its filled states, over all its element's atoms, and its marks are the means around their 10% and 90% points. Its count includes its share of the bonds, so a formally empty shell has one too.", "Energies are from the Fermi level, and states are counted down to −17 eV. A shell may have gaps between its marks, so its centre is a mean and needn't be a level. Weight in a distant band can pull a mark far out, and the centre too.", "Densities of states are of both spins, and are converged to about 5%, except beside narrow peaks and in dips. Those at the Fermi level are averaged over about 0.1 eV, so beside a steep edge they take in its tail.", "The rest of the states lies in shells that aren't named, such as most elements' outer s, or in no orbital, as between the atoms. Most metals' empty p shells aren't projected on, so their neighbours' counts and shares take in part of that weight.", "The empty d shell of Sr is projected on for the shares, and not for the counts.", "The d shell of Sr is wide enough to take in part of the neighbours' states, so its weight at the Fermi level can be too high."], "values": {"filled_shells": {"Al 3p": {"electrons_per_atom": 3.0, "centre_eV": -1.24, "lower_mark_eV": -3.7, "upper_mark_eV": -0.2}}, "states_at_the_fermi_level_per_eV_per_atom": 0.67, "mean_states_per_eV_per_atom_in_ranges_from_the_fermi_level": {"−1.5 to 0 eV": 0.76, "−0.3 to 0 eV": 0.97, "0 to 0.3 eV": 0.61, "0 to 1.5 eV": 0.65}, "shares_at_the_fermi_level_percent": {"Al 3p": 52, "Sr 4d": 41, "the rest": 8}, "states_at_the_fermi_level_per_eV_per_atom_of_its_element": {"Sr 4d": 0.49, "Al 3p": 0.78}}, "structure": {"cell": {"a": 11.588, "b": 5.151, "c": 11.476, "beta": 113.33}, "sites": [["Sr", "2a", 0, 0, 0], ["Sr", "4i", 0.1089, 0, 0.3986], ["Sr", "4i", 0.2469, 0, 0.8269], ["Al", "4i", 0.4072, 0, 0.3833], ["Al", "4i", 0.445, 0, 0.1732]], "relaxed_in": "r²SCAN", "starting_structure": "a calculated one from the Alexandria database"}, "ground_state": {"method": "r²SCAN", "program": "our DFT code", "energy_above_hull_meV_per_atom": 64, "magnetic_order": "none"}, "notes_on_the_results": {"notes": ["Within 1.5 eV of the Fermi level the density of states, per eV and atom and averaged over about 0.1 eV, is highest (1.04) at −0.25 eV. It stays above half of that from −1.33 to +0.58 eV. Within 1.5 eV of the Fermi level it is lowest (0.40) at −1.45 eV."]}, "run_times": {"this_property": ["Our DFT code, r²SCAN single point with density of states, 2 runs (9 atoms, 8×8×8 k-mesh, 15×15×15 k-mesh for the density of states): 84 to 85 s each on 16 vCPUs (AMD EPYC).", "Of these, the runs added for the analysis of the shells (methods run: r²SCAN) used 22 vCPU-minutes.", "Of these, the runs added for the analysis of the Fermi level (methods run: r²SCAN) used 23 vCPU-minutes.", "A calculation may also rest on runs that weren't added for it."]}}